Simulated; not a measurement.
{"formula": "Hf4CAs2N", "space_group": "P-3m1", "property": "orbital make-up of the electronic states", "method": {"name": "r²SCAN, with Löwdin's projections of the states", "program": "our DFT code", "known_error": "In our tests on 61 crystals, our DFT code and VASP agreed within 0.05 eV on a centre and 1 point on a share nine times in ten, but another choice of orbitals often changes a share by 10 to 60% of itself, and typically moves a centre by 0.1 eV, or by 0.3 for an early metal's d and 0.7 for a metal's p."}, "notes": ["Our DFT code projects the states on free atoms' orbitals, made orthogonal by Löwdin's method, and our own script averages over energy, so counts and shares are approximate.", "A shell's centre is the mean energy of the middle 80% of its filled states, over all its element's atoms, and its marks are the means around their 10% and 90% points. Its count includes its share of the bonds, so a formally empty shell has one too.", "What a shell has below the lowest energy that is counted, as in the 2s bands of N, O and F, is left out, so its count can be short.", "Energies are from the Fermi level, and states are counted down to −12 eV, or −17 for As 4s. A shell may have gaps between its marks, so its centre is a mean and needn't be a level. Weight in a distant band can pull a mark far out, and the centre too.", "Densities of states are of both spins, and are converged to about 5%, except beside narrow peaks and in dips. Those at the Fermi level are averaged over about 0.1 eV, so beside a steep edge they take in its tail.", "The rest of the states lies in shells that aren't named, such as most elements' outer s, or in no orbital, as between the atoms. Most metals' empty p shells aren't projected on, so their neighbours' counts and shares take in part of that weight.", "These states are calculated without spin–orbit coupling, which would split Hf 5d."], "values": {"filled_shells": {"Hf 5d": {"electrons_per_atom": 2.8, "centre_eV": -3.28, "lower_mark_eV": -8.3, "upper_mark_eV": -0.5}, "C 2p": {"electrons_per_atom": 3.4, "centre_eV": -3.41, "lower_mark_eV": -5.2, "upper_mark_eV": -2.4}, "As 4s": {"electrons_per_atom": 1.5, "centre_eV": -11.4, "lower_mark_eV": -12.5, "upper_mark_eV": -8.6}, "As 4p": {"electrons_per_atom": 3.7, "centre_eV": -3.28, "lower_mark_eV": -5.6, "upper_mark_eV": -0.9}, "N 2p": {"electrons_per_atom": 4.1, "centre_eV": -5.41, "lower_mark_eV": -6.7, "upper_mark_eV": -3.7}}, "states_at_the_fermi_level_per_eV_per_atom": 0.32, "mean_states_per_eV_per_atom_in_ranges_from_the_fermi_level": {"−1.5 to 0 eV": 0.38, "−0.3 to 0 eV": 0.38, "0 to 0.3 eV": 0.25, "0 to 1.5 eV": 0.24}, "shares_at_the_fermi_level_percent": {"Hf 5d": 80, "As 4p": 11, "C 2p": 3, "N 2p": 2, "As 4s": 1, "the rest": 4}, "states_at_the_fermi_level_per_eV_per_atom_of_its_element": {"Hf 5d": 0.51, "C 2p": 0.084, "As 4s": 0.01, "As 4p": 0.14, "N 2p": 0.045}}, "structure": {"cell": {"a": 3.429, "c": 12.212}, "sites": [["Hf", "2d", "1/3", "2/3", 0.1002], ["Hf", "2d", "1/3", "2/3", 0.4027], ["C", "1a", 0, 0, 0], ["As", "2d", "1/3", "2/3", 0.7464], ["N", "1b", 0, 0, 0.5]], "relaxed_in": "r²SCAN", "starting_structure": "a calculated one from the Open Quantum Materials Database"}, "ground_state": {"method": "r²SCAN", "program": "our DFT code", "energy_above_hull_meV_per_atom": 95, "magnetic_order": "none"}, "notes_on_the_results": {"notes": ["Within 1.5 eV of the Fermi level the density of states, per eV and atom and averaged over about 0.1 eV, is highest (0.51) at −0.50 eV. It stays above half of that from −1.33 to +0.13 eV. Within 1.5 eV of the Fermi level it is lowest (0.12) at +0.70 eV."]}, "run_times": {"this_property": ["Our DFT code, r²SCAN single point with density of states (8 atoms, 432 k-points, 2,904-point k-mesh for the density of states): 12 s on 16 vCPUs (AMD EPYC)."]}}